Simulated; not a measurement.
{"formula": "TiS3", "space_group": "P2_1/m", "property": "point defect", "of": {"defect": "F on S's site", "site": ["S", "2e", 0.7381, 0.25, 0.4498]}, "method": {"name": "HSE06 supercell at one k-point, with the atoms held where r²SCAN+rVV10 left them after a search in PBEsol, and corrected for its size", "program": "VASP 6.6.1, with our DFT code for the band gap and the permittivities, and pydefect 0.10.1 for the correction", "known_error": "Twenty donors' levels were 0.13 eV from measured ones on average, but the eight deeper than 0.1 eV were 0.3 off and the worst 1.2."}, "notes": ["A DX centre isn't ruled out, since the search has missed that deep state of charge −1 in other such donors. Only the nearest neighbours are listed, so longer bonds may be left out.", "A shallow level's depth isn't the hybrid's own, since the model takes its mass and permittivity from the study in r²SCAN."], "caution": "Some of these results are doubtful; see the notes after them.", "structure": {"cell": {"a": 4.996, "b": 3.403, "c": 8.818, "beta": 97.44}, "sites": [["Ti", "2e", 0.2155, 0.25, 0.3476], ["S", "2e", 0.0293, 0.25, 0.822], ["S", "2e", 0.6227, 0.25, 0.8254], ["S", "2e", 0.7381, 0.25, 0.4498]], "relaxed_in": "r²SCAN+rVV10", "starting_structure": "a measured one from the Crystallography Open Database"}, "values": {"host_band_gap_eV": 1.09, "stable_charges": [1, 0], "further_charges_may_be_stable": true, "transition_levels": [{"charges": "+1/0", "above_valence_band_eV": 1.0, "below_conduction_band_eV": 0.09, "kind": "shallow donor"}]}, "ground_state": {"method": "r²SCAN+rVV10", "program": "our DFT code", "energy_above_hull_meV_per_atom": 0, "magnetic_order": "none"}, "notes_on_the_results": {"notes": ["Charges from +1 to −1 were calculated, in a supercell of 48 atoms whose images lie 9.6 Å apart. There, at one mean-value k-point, away from Γ, VASP relaxed ten defect structures with PBEsol, and then, with r²SCAN+rVV10, the best at each charge that the defect held. A relaxation stops, often at its first step in the second functional, once it is predicted to gain under 4 meV more in the first or 8 meV in the second, and that gain is counted. One that runs out of steps may have up to 50 meV left. The size correction (after Kumagai and Oba) uses a static permittivity of 7 to 21 by axis, from our DFT code's perturbation theory with r²SCAN. That functional gives this crystal a direct gap of only 0.52 eV, so the permittivity is a rough one, from a coarse k-mesh that avoids the points of high symmetry. Of three sites it is on the one that is lowest at a charge of +1, by 0.51 and 0.99 eV in PBEsol. Its other charges were started only there, and on another site its levels may differ.", "VASP then ran HSE06 on two of the defect's structures and on the perfect cell, with the atoms held. Those are the states that were stable in r²SCAN or might become so, and the hybrid hasn't tested any other charge. The valence-band top is the perfect cell's highest level, moved by r²SCAN's step from its k-point to the true top, and the gap of 1.1 eV is HSE06's by our DFT code.", "As the Fermi level rises through the gap, the defect's charge goes from +1 to 0. (+1/0) is shallow: no deeper state of its electron was found, and a hydrogen-like model with a calculated band mass of 0.87 free-electron masses binds it by roughly 0.085 eV. No negative state was found to be stable in the gap.", "Counting from the valence-band top, the study from r²SCAN+rVV10's energies, in the same gap, has (+1/0) shallow, about 0.085 eV from the conduction-band bottom by a hydrogen-like model.", "At a charge of +1, it has 2 Ti at 2.10 Å, where S had 4 Ti at 2.46 to 2.66 Å, and lies 0.5 Å off the site.", "In HSE06 some of the charge is in a band at a charge of 0, so that state is left out.", "These further numbers aren't settled. A state at a charge of 0 isn't counted, since some of the charge is in a band. If it is counted, then by HSE06's own states, at +1 and 0, (+1/0) lies 0.06 eV inside the conduction band. The energy of so spread an electron depends on the cell. At its one k-point, the perfect crystal's lowest empty level lies 0.35 eV above the conduction-band bottom, and the electron gains up to 0.15 eV by exchange with itself.", "The remaining notes are on the crystal's structure and ground state.", "Learned potentials relaxed some other structures of this formula and put them higher, and DFT didn't calculate them, so one may still be lower.", "In r²SCAN+rVV10, a gap as narrow as this crystal's is often half the real one, or less."]}, "run_times": {"this_property": ["Our DFT code, r²SCAN single point, 2 runs (8 atoms): 4 s (72 k-points) and 7 s (288 k-points) on 4 vCPUs.", "Our DFT code, r²SCAN single point with band energies, 4 runs (8 atoms, 150 k-points): from 5 s (bands at 4 k-points) to 11 s (bands at 244 k-points) on 4 vCPUs, summing to 31 s.", "Our DFT code, HSE06 single point with band energies (8 atoms, 120 k-points, bands at 2 k-points): 48 s on 16 vCPUs (AMD EPYC).", "Our DFT code, r²SCAN DFPT permittivity and Born charges with their ground state (8 atoms, 70 k-points): 3.3 min on 4 vCPUs (Intel Xeon 6975P-C).", "Our DFT code, r²SCAN DFPT Γ-point phonons with their ground state (8 atoms, 70 k-points): 9.9 min on 4 vCPUs (Intel Xeon 6975P-C).", "pydefect, finite-size charge corrections, 10 runs: 2 to 3 s each on 4 vCPUs (AMD EPYC), summing to 22 s.", "Its runs, timed or not, include those on the perfect crystal, and the semilocal search for the defect's structures."]}}